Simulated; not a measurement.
{"formula": "Cs2NaTl3Br6", "space_group": "C2/m", "property": "spin–orbit splittings at the band edges", "method": {"name": "r²SCAN with spin–orbit coupling", "program": "dft", "known_error": "In our tests on 11 semiconductors with no atom heavier than tellurium, r²SCAN's split-off energies were typically 5% under the measured ones (in Carrier and Wei, arXiv:cond-mat/0403409), while its gaps are usually too narrow, and its spin splittings have had only one test against measurement (Sakano et al., arXiv:1205.3005)."}, "notes": ["The bands, and so the gap, were made self-consistent with spin–orbit coupling, with no atom moved.", "The crystal has an inversion, which with time reversal keeps every level twofold, so no band's spins are split.", "Coordinates of k are in the reciprocal axes of the conventional cell.", "The remaining notes are on the crystal's structure and ground state.", "Without spin–orbit coupling, the gap in r²SCAN+rVV10 of a halide of Tl or Pb is typically about 10% too narrow.", "With spin–orbit coupling a gap in r²SCAN+rVV10 is usually too narrow, so it needn't be nearer the real one than the gap without."], "values": {"r²SCAN_gap_without_the_coupling_eV": 3.45, "r²SCAN_gap_with_the_coupling_eV": 3.22, "valence_top_at": "near k = (0.58, 0, 0)", "conduction_bottom_at": "zone-boundary point k = (0, 0, 0.5)", "valence_spin_splitting_meV": 0, "valence_spin_splitting_coefficient_α_eV_Å": 0, "conduction_spin_splitting_meV": 0, "conduction_spin_splitting_coefficient_α_eV_Å": 0}, "structure": {"cell": {"a": 8.377, "b": 14.261, "c": 8.027, "beta": 109.83}, "sites": [["Cs", "4g", 0, 0.3365, 0], ["Na", "2a", 0, 0, 0], ["Tl", "2d", 0, 0.5, 0.5], ["Tl", "4h", 0, 0.1719, 0.5], ["Br", "4i", 0.208, 0, 0.7327], ["Br", "8j", 0.2247, 0.1453, 0.2439]], "relaxed_in": "r²SCAN+rVV10", "starting_structure": "a calculated one from the Alexandria database"}, "ground_state": {"method": "r²SCAN+rVV10", "program": "dft", "energy_above_hull_meV_per_atom": 58, "magnetic_order": "none"}, "notes_on_the_results": {"notes": ["Without the coupling, neither edge is a threefold level that lies clear of the other bands, so no split-off energy is given."]}, "run_times": {"this_property": ["r²SCAN single point, 2 runs (12 atoms): 11 s (3×3×3 k-mesh) and 24 s (96 k-points) on 4 vCPUs (Intel Xeon).", "r²SCAN single point with band energies, 2 runs (12 atoms, 3×3×3 k-mesh): 10 s (bands at 77 k-points) and 11 s (bands at 49 k-points) on 16 vCPUs (Intel Xeon).", "r²SCAN single point with band energies (12 atoms, 3×3×3 k-mesh, bands at 17 k-points): 10 s on 4 vCPUs (Intel Xeon).", "r²SCAN+SOC single point with band energies (12 atoms, 3×3×3 k-mesh, with a search for the band edges over many further k-points): 14 s on 16 vCPUs (Intel Xeon).", "Together these used 12 vCPU-minutes."]}}